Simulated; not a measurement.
{"material": "amorphous TiZrO₄ on Ge", "family": "amorphous insulators on silicon, germanium and other cubic channels", "design": {"channel": "Ge", "host": "Ti", "guest": "Zr", "share": 0.5, "nitrogen": 0}, "what": "one periodic stack of amorphous TiZrO₄ and Ge(001), with two interfaces", "formula": "Ti21Zr21Ge88O100", "method": "A stack is periodic, with two abrupt interfaces on Ge(001), and has no native oxide, interlayer, hydrogen or fixed charge. The insulator has just enough extra anions to take the electrons of the faces' cut bonds. The insulator was melted and quenched between the faces by the learned potential PET-MAD, with every mass set to 25 u, under restraints that keep the channel whole, its back bonds free of anions, the anions apart and the film unpolarised. Then r²SCAN relaxed it for up to about eight steps at one k-point, with the channel's inner planes held, and lined up the two sides by the potentials at their atoms. The insulator's edges are medians over 6 cells of the glass alone, which PET-MAD quenched and r²SCAN relaxed. They are from PBE0 with 1/ε∞ of exact exchange, in one snapshot of PET-MAD's zero-point and 300 K vibrations. The channel's edges are HSE06's at r²SCAN's lattice, with the valence edge raised as spin–orbit coupling raises r²SCAN's. The code is our DFT code, but for the channel's lattice and spin–orbit shift and the glass's ε∞, which are VASP's.", "check_against_measurements": {"summary": "This method failed its check, against internal photoemission from one group on 12 channels and photoemission from seven groups on silicon. Between channels, a change in the insulator's conduction edge over the channel's valence edge was 0.68 eV off (root mean square), where 0.5 was allowed and predicting no change gives 0.70. A change of insulator was 0.69 eV off for electrons, against 0.64, and 0.87 for holes, against 0.92. Without silica, both were about twice as far off as predicting no change. Against internal photoemission, the conduction edges of insulators other than silica lay 0.5 eV too low on silicon, on average, and 0.5 eV too high on germanium. Barriers for holes were 0.7 eV too high on average, and Al₂O₃'s and HfO₂'s on silicon 0.9 to 2.3 eV too high. Nine of the alloy channels weren't compared, SiGe among them. The channel's gap, which the barrier for electrons subtracts, is unchecked, as are the density, the permittivity and the bonds.", "properties": {}}, "caveats": ["The potential feels no long-range field, and it sets where the ions near the interface end up, and so the interface's dipole. Melting eight pairs again in r²SCAN moved their mean barriers by up to 0.7 eV, and the standard errors leave that out.", "A stack has a gap if r²SCAN gives it over 0.3 eV at its one k-point. The others are averaged in, and the mean is unsound if they are the majority.", "By our own rule, a cell is partly crystallised if its cations' strongest Bragg peak is over half a perfect crystal's. Glassy ones have 0.15 to 0.4 of it, and some lie between.", "The hybrid's gaps of these glasses can miss those of real films by about 2 eV either way. Silica's is 9.9 eV against a measured 8.9 (Afanas'ev and Stesmans, 2000)."], "this_stack": {"electron_barrier_ev": 1.426, "hole_barrier_ev": 2.992, "r2scan_gap_at_one_k_point_ev": 1.04}, "mean_of_all_stacks": {"electron_barrier_ev": 1.572, "hole_barrier_ev": 2.846, "percent_with_a_gap": 100.0}, "partly_crystallised": false, "strongest_bragg_peak_of_the_cations": 0.209, "mean_atom_of_the_channel_faces": {"bonds_to_insulator_anions": 2.125, "bonds_to_insulator_cations": 0.062, "bonds_along_the_face": 0.0, "share_with_under_four_bonds": 0.062}, "largest_force_left_ev_angstrom": 0.093, "quench_ps": 13.8, "structure_from_learned_potential": {"lattice_angstrom": [[11.361, 0.0, 0.0], [0.0, 11.361, 0.0], [0.0, 0.0, 31.021]], "sites_fractional": [["Ge", 0.982, 0.9895, 0.4511], ["Ge", 0.2672, 0.2813, 0.4565], ["Ge", 0.0178, 0.5079, 0.462], ["Ge", 0.2271, 0.7161, 0.4569], ["Ge", 0.5101, 0.0629, 0.4799], ["Ge", 0.7457, 0.2258, 0.4697], ["Ge", 0.4947, 0.4682, 0.4576], ["Ge", 0.7535, 0.7866, 0.4601], ["Ge", 0.1267, 0.3827, 0.41], ["Ge", 0.378, 0.1236, 0.4179], ["Ge", 0.1237, 0.8645, 0.4121], ["Ge", 0.384, 0.6194, 0.4139], ["Ge", 0.6354, 0.3554, 0.414], ["Ge", 0.8688, 0.137, 0.4102], ["Ge", 0.614, 0.8999, 0.4136], ["Ge", 0.8684, 0.6269, 0.4188], ["Ge", 0.0033, 0.2528, 0.3665], ["Ge", 0.2511, 0.9978, 0.3698], ["Ge", 0.9937, 0.7444, 0.3675], ["Ge", 0.2547, 0.505, 0.366], ["Ge", 0.4994, 0.2455, 0.3677], ["Ge", 0.7515, 0.0018, 0.3654], ["Ge", 0.5037, 0.7534, 0.3685], ["Ge", 0.748, 0.4988, 0.3698], ["Ge", 0.125, 0.125, 0.3205], ["Ge", 0.375, 0.375, 0.3205], ["Ge", 0.125, 0.625, 0.3205], ["Ge", 0.375, 0.875, 0.3205], ["Ge", 0.625, 0.125, 0.3205], ["Ge", 0.875, 0.375, 0.3205], ["Ge", 0.625, 0.625, 0.3205], ["Ge", 0.875, 0.875, 0.3205], ["Ge", 0.0, 0.0, 0.2747], ["Ge", 0.25, 0.25, 0.2747], ["Ge", 0.0, 0.5, 0.2747], ["Ge", 0.25, 0.75, 0.2747], ["Ge", 0.5, 0.0, 0.2747], ["Ge", 0.75, 0.25, 0.2747], ["Ge", 0.5, 0.5, 0.2747], ["Ge", 0.75, 0.75, 0.2747], ["Ge", 0.125, 0.375, 0.2289], ["Ge", 0.375, 0.125, 0.2289], ["Ge", 0.125, 0.875, 0.2289], ["Ge", 0.375, 0.625, 0.2289], ["Ge", 0.625, 0.375, 0.2289], ["Ge", 0.875, 0.125, 0.2289], ["Ge", 0.625, 0.875, 0.2289], ["Ge", 0.875, 0.625, 0.2289], ["Ge", 0.0, 0.25, 0.1831], ["Ge", 0.25, 0.0, 0.1831], ["Ge", 0.0, 0.75, 0.1831], ["Ge", 0.25, 0.5, 0.1831], ["Ge", 0.5, 0.25, 0.1831], ["Ge", 0.75, 0.0, 0.1831], ["Ge", 0.5, 0.75, 0.1831], ["Ge", 0.75, 0.5, 0.1831], ["Ge", 0.125, 0.125, 0.1373], ["Ge", 0.375, 0.375, 0.1373], ["Ge", 0.125, 0.625, 0.1373], ["Ge", 0.375, 0.875, 0.1373], ["Ge", 0.625, 0.125, 0.1373], ["Ge", 0.875, 0.375, 0.1373], ["Ge", 0.625, 0.625, 0.1373], ["Ge", 0.875, 0.875, 0.1373], ["Ge", 0.0085, 0.997, 0.0888], ["Ge", 0.254, 0.242, 0.0921], ["Ge", 0.9945, 0.5071, 0.0912], ["Ge", 0.2473, 0.7524, 0.0895], ["Ge", 0.5012, 0.0039, 0.091], ["Ge", 0.7492, 0.2459, 0.0889], ["Ge", 0.5098, 0.4945, 0.0925], ["Ge", 0.7535, 0.7465, 0.0922], ["Ge", 0.1253, 0.3719, 0.0532], ["Ge", 0.3726, 0.1183, 0.0424], ["Ge", 0.1316, 0.8776, 0.0365], ["Ge", 0.3867, 0.6234, 0.0519], ["Ge", 0.6193, 0.3687, 0.0412], ["Ge", 0.879, 0.1192, 0.0443], ["Ge", 0.6323, 0.878, 0.0498], ["Ge", 0.8538, 0.6119, 0.0422], ["Ge", 0.9916, 0.2696, 0.0055], ["Ge", 0.2995, 0.9697, 0.9878], ["Ge", 0.9665, 0.7645, 0.0005], ["Ge", 0.2621, 0.4901, 0.0129], ["Ge", 0.4616, 0.2713, 0.9958], ["Ge", 0.7647, 0.98, 0.9998], ["Ge", 0.4998, 0.759, 0.0077], ["Ge", 0.7631, 0.4423, 0.9867], ["O", 0.1648, 0.626, 0.6899], ["Zr", 0.3596, 0.4103, 0.9085], ["O", 0.5146, 0.4827, 0.932], ["O", 0.4127, 0.1346, 0.8183], ["Ti", 0.7794, 0.1637, 0.7288], ["Zr", 0.6461, 0.5908, 0.5539], ["O", 0.5715, 0.5148, 0.6022], ["O", 0.9473, 0.8294, 0.5789], ["O", 0.2103, 0.757, 0.5968], ["Zr", 0.996, 0.6912, 0.7085], ["O", 0.4441, 0.6629, 0.8147], ["O", 0.5561, 0.5891, 0.682], ["O", 0.0281, 0.7389, 0.646], ["O", 0.9121, 0.4013, 0.9937], ["O", 0.5387, 0.3703, 0.7883], ["O", 0.1823, 0.2445, 0.5016], ["Zr", 0.1131, 0.0143, 0.7064], ["Zr", 0.8949, 0.968, 0.5454], ["O", 0.4441, 0.3108, 0.8669], ["O", 0.2343, 0.01, 0.8483], ["O", 0.5054, 0.1615, 0.5249], ["O", 0.8351, 0.6766, 0.6746], ["O", 0.3213, 0.1686, 0.6771], ["Zr", 0.0739, 0.3009, 0.9], ["Ti", 0.557, 0.2533, 0.8249], ["O", 0.8241, 0.545, 0.5722], ["Ti", 0.1794, 0.6243, 0.6293], ["Zr", 0.1684, 0.6337, 0.918], ["O", 0.476, 0.9842, 0.6891], ["O", 0.0899, 0.179, 0.671], ["O", 0.6846, 0.2937, 0.8647], ["O", 0.0494, 0.5496, 0.6034], ["O", 0.5744, 0.5163, 0.5026], ["Zr", 0.5807, 0.4308, 0.7294], ["Zr", 0.8714, 0.6865, 0.61], ["O", 0.6801, 0.0695, 0.9656], ["O", 0.8274, 0.1458, 0.9035], ["O", 0.3387, 0.5954, 0.8959], ["O", 0.4168, 0.7679, 0.6511], ["O", 0.1679, 0.4559, 0.9047], ["O", 0.2525, 0.2507, 0.8992], ["Zr", 0.9672, 0.4189, 0.5738], ["Zr", 0.9779, 0.6429, 0.8126], ["O", 0.0279, 0.1836, 0.8514], ["Zr", 0.146, 0.1396, 0.5498], ["O", 0.5735, 0.0991, 0.8821], ["O", 0.7289, 0.9807, 0.5574], ["O", 0.652, 0.1347, 0.801], ["O", 0.2794, 0.7886, 0.5025], ["Ti", 0.9096, 0.0506, 0.8689], ["O", 0.8713, 0.8913, 0.4795], ["O", 0.978, 0.4322, 0.5095], ["Ti", 0.0416, 0.2187, 0.7907], ["Zr", 0.6655, 0.6689, 0.8233], ["O", 0.0876, 0.2825, 0.5953], ["O", 0.5763, 0.7223, 0.8809], ["O", 0.6298, 0.6178, 0.7632], ["Zr", 0.5991, 0.8628, 0.5564], ["O", 0.8632, 0.0258, 0.8146], ["O", 0.491, 0.2267, 0.9427], ["O", 0.2374, 0.8028, 0.8993], ["O", 0.7274, 0.3269, 0.9448], ["Zr", 0.9032, 0.7983, 0.8992], ["O", 0.7623, 0.5408, 0.9407], ["O", 0.6313, 0.121, 0.7056], ["O", 0.8814, 0.7173, 0.7627], ["O", 0.0741, 0.0873, 0.7638], ["O", 0.4667, 0.918, 0.8515], ["Ti", 0.0852, 0.881, 0.6213], ["Ti", 0.6108, 0.598, 0.9213], ["O", 0.5167, 0.9189, 0.5014], ["O", 0.3965, 0.8475, 0.9792], ["O", 0.6526, 0.8178, 0.7032], ["O", 0.2701, 0.8056, 0.8167], ["Ti", 0.4857, 0.1661, 0.6748], ["O", 0.3658, 0.77, 0.7366], ["O", 0.0093, 0.8403, 0.8148], ["Ti", 0.2173, 0.2549, 0.6462], ["O", 0.3348, 0.522, 0.7507], ["O", 0.3011, 0.0444, 0.5317], ["O", 0.9269, 0.3983, 0.8853], ["O", 0.0202, 0.9366, 0.8911], ["O", 0.988, 0.5018, 0.7228], ["O", 0.1224, 0.6161, 0.4798], ["O", 0.3426, 0.3802, 0.9792], ["Ti", 0.6817, 0.6597, 0.707], ["O", 0.957, 0.1086, 0.5781], ["O", 0.7134, 0.7438, 0.5944], ["O", 0.4508, 0.9503, 0.5838], ["Ti", 0.8585, 0.4237, 0.7485], ["Zr", 0.3577, 0.9768, 0.7953], ["Ti", 0.1506, 0.8752, 0.8546], ["Zr", 0.641, 0.9825, 0.8321], ["O", 0.0035, 0.9862, 0.6505], ["O", 0.0075, 0.7149, 0.9481], ["O", 0.3235, 0.5573, 0.6208], ["O", 0.7221, 0.836, 0.8049], ["O", 0.1338, 0.626, 0.7764], ["O", 0.675, 0.5273, 0.8653], ["O", 0.5318, 0.9481, 0.7742], ["O", 0.0068, 0.8722, 0.7281], ["Zr", 0.3771, 0.1285, 0.8867], ["Zr", 0.3006, 0.8736, 0.5556], ["O", 0.7173, 0.3137, 0.7384], ["O", 0.8346, 0.6879, 0.8555], ["O", 0.907, 0.2605, 0.7626], ["O", 0.7852, 0.992, 0.7402], ["O", 0.6552, 0.0911, 0.4607], ["O", 0.8571, 0.1671, 0.6795], ["Ti", 0.6174, 0.9598, 0.7242], ["O", 0.0249, 0.0438, 0.5027], ["O", 0.2102, 0.3928, 0.6739], ["O", 0.694, 0.7467, 0.511], ["O", 0.8581, 0.8681, 0.9727], ["Ti", 0.318, 0.6669, 0.7753], ["Ti", 0.9527, 0.19, 0.631], ["Zr", 0.175, 0.4672, 0.7311], ["O", 0.7896, 0.9261, 0.8831], ["O", 0.2862, 0.1951, 0.5917], ["Ti", 0.6731, 0.1775, 0.9207], ["O", 0.1454, 0.9628, 0.5747], ["O", 0.3738, 0.3821, 0.4775], ["O", 0.0502, 0.2253, 0.956], ["O", 0.4976, 0.7098, 0.5705], ["Ti", 0.3604, 0.8694, 0.689], ["O", 0.5031, 0.3197, 0.6914], ["O", 0.5883, 0.6948, 0.9684], ["Ti", 0.7701, 0.4096, 0.8903], ["Zr", 0.3996, 0.7566, 0.8673], ["O", 0.1945, 0.5948, 0.98], ["O", 0.8727, 0.3182, 0.6137], ["Ti", 0.8872, 0.8887, 0.7755], ["O", 0.314, 0.0341, 0.9373], ["Ti", 0.4681, 0.623, 0.6255], ["O", 0.7516, 0.5037, 0.7144], ["O", 0.2118, 0.907, 0.6638], ["O", 0.5121, 0.1634, 0.6186], ["Ti", 0.4231, 0.1148, 0.5717], ["O", 0.057, 0.6877, 0.8697], ["O", 0.136, 0.3397, 0.7759], ["O", 0.8695, 0.4976, 0.7994], ["O", 0.2719, 0.9812, 0.739]]}, "structure_after_r2scan": {"lattice_angstrom": [[11.361, 0.0, 0.0], [0.0, 11.361, 0.0], [0.0, 0.0, 31.021]], "sites_fractional": [["Ge", 0.9927, 0.9823, 0.448], ["Ge", 0.2675, 0.2852, 0.4541], ["Ge", 0.0164, 0.5061, 0.4588], ["Ge", 0.2252, 0.7096, 0.4544], ["Ge", 0.4565, 0.0397, 0.4838], ["Ge", 0.711, 0.177, 0.4666], ["Ge", 0.4977, 0.4635, 0.4555], ["Ge", 0.7633, 0.7824, 0.4588], ["Ge", 0.1271, 0.384, 0.4083], ["Ge", 0.3662, 0.1223, 0.4162], ["Ge", 0.1265, 0.8566, 0.4091], ["Ge", 0.3882, 0.6186, 0.4146], ["Ge", 0.6333, 0.3424, 0.4145], ["Ge", 0.8744, 0.1322, 0.412], ["Ge", 0.6376, 0.9076, 0.4142], ["Ge", 0.8658, 0.6204, 0.4168], ["Ge", 0.0022, 0.2519, 0.366], ["Ge", 0.2471, 0.9958, 0.3672], ["Ge", 0.9904, 0.7407, 0.366], ["Ge", 0.2572, 0.5072, 0.365], ["Ge", 0.4958, 0.242, 0.367], ["Ge", 0.761, 0.0091, 0.3631], ["Ge", 0.5037, 0.7612, 0.3701], ["Ge", 0.7426, 0.491, 0.369], ["Ge", 0.125, 0.125, 0.3205], ["Ge", 0.375, 0.375, 0.3205], ["Ge", 0.125, 0.625, 0.3205], ["Ge", 0.375, 0.875, 0.3205], ["Ge", 0.625, 0.125, 0.3205], ["Ge", 0.875, 0.375, 0.3205], ["Ge", 0.625, 0.625, 0.3205], ["Ge", 0.875, 0.875, 0.3205], ["Ge", 0.0, 0.0, 0.2747], ["Ge", 0.25, 0.25, 0.2747], ["Ge", 0.0, 0.5, 0.2747], ["Ge", 0.25, 0.75, 0.2747], ["Ge", 0.5, 0.0, 0.2747], ["Ge", 0.75, 0.25, 0.2747], ["Ge", 0.5, 0.5, 0.2747], ["Ge", 0.75, 0.75, 0.2747], ["Ge", 0.125, 0.375, 0.2289], ["Ge", 0.375, 0.125, 0.2289], ["Ge", 0.125, 0.875, 0.2289], ["Ge", 0.375, 0.625, 0.2289], ["Ge", 0.625, 0.375, 0.2289], ["Ge", 0.875, 0.125, 0.2289], ["Ge", 0.625, 0.875, 0.2289], ["Ge", 0.875, 0.625, 0.2289], ["Ge", 0.0, 0.25, 0.1831], ["Ge", 0.25, 0.0, 0.1831], ["Ge", 0.0, 0.75, 0.1831], ["Ge", 0.25, 0.5, 0.1831], ["Ge", 0.5, 0.25, 0.1831], ["Ge", 0.75, 0.0, 0.1831], ["Ge", 0.5, 0.75, 0.1831], ["Ge", 0.75, 0.5, 0.1831], ["Ge", 0.125, 0.125, 0.1373], ["Ge", 0.375, 0.375, 0.1373], ["Ge", 0.125, 0.625, 0.1373], ["Ge", 0.375, 0.875, 0.1373], ["Ge", 0.625, 0.125, 0.1373], ["Ge", 0.875, 0.375, 0.1373], ["Ge", 0.625, 0.625, 0.1373], ["Ge", 0.875, 0.875, 0.1373], ["Ge", 0.0072, 0.9981, 0.0888], ["Ge", 0.2503, 0.2452, 0.0924], ["Ge", 0.9917, 0.5088, 0.0912], ["Ge", 0.2439, 0.7544, 0.0897], ["Ge", 0.4985, 0.0071, 0.0916], ["Ge", 0.7454, 0.2474, 0.0889], ["Ge", 0.5063, 0.4971, 0.0925], ["Ge", 0.7504, 0.7484, 0.0919], ["Ge", 0.1207, 0.3735, 0.0524], ["Ge", 0.3672, 0.12, 0.0426], ["Ge", 0.1246, 0.8761, 0.0349], ["Ge", 0.381, 0.6255, 0.0514], ["Ge", 0.6129, 0.3697, 0.0404], ["Ge", 0.8765, 0.1205, 0.0445], ["Ge", 0.6273, 0.8807, 0.0497], ["Ge", 0.8512, 0.6146, 0.0412], ["Ge", 0.9879, 0.2694, 0.0048], ["Ge", 0.2937, 0.97, 0.989], ["Ge", 0.9559, 0.7672, 0.998], ["Ge", 0.2537, 0.4957, 0.0125], ["Ge", 0.45, 0.2755, 0.996], ["Ge", 0.7609, 0.9825, 0.0001], ["Ge", 0.4936, 0.7627, 0.0083], ["Ge", 0.7615, 0.4479, 0.9897], ["O", 0.1707, 0.6224, 0.686], ["Zr", 0.3496, 0.4139, 0.9082], ["O", 0.5019, 0.4891, 0.9332], ["O", 0.4071, 0.1388, 0.8217], ["Ti", 0.7821, 0.157, 0.722], ["Zr", 0.653, 0.5912, 0.5504], ["O", 0.5766, 0.5154, 0.5981], ["O", 0.9565, 0.8367, 0.5776], ["O", 0.221, 0.7547, 0.594], ["Zr", 0.0039, 0.6912, 0.7058], ["O", 0.4399, 0.6638, 0.8142], ["O", 0.5591, 0.5826, 0.6785], ["O", 0.0352, 0.7456, 0.6441], ["O", 0.9098, 0.4003, 0.9915], ["O", 0.5485, 0.3673, 0.7877], ["O", 0.1867, 0.243, 0.4999], ["Zr", 0.1536, 0.0405, 0.6984], ["Zr", 0.9025, 0.9685, 0.5413], ["O", 0.4391, 0.321, 0.8665], ["O", 0.2124, 0.0091, 0.8446], ["O", 0.5158, 0.145, 0.5224], ["O", 0.8383, 0.6802, 0.6718], ["O", 0.3014, 0.1493, 0.6739], ["Zr", 0.0648, 0.3037, 0.8989], ["Ti", 0.5537, 0.2537, 0.8271], ["O", 0.8306, 0.5498, 0.5696], ["Ti", 0.1858, 0.623, 0.6262], ["Zr", 0.1514, 0.6344, 0.9167], ["O", 0.4794, 0.9798, 0.6861], ["O", 0.0841, 0.2059, 0.6694], ["O", 0.6765, 0.2968, 0.8667], ["O", 0.0531, 0.5516, 0.6011], ["O", 0.5803, 0.5144, 0.5002], ["Zr", 0.5853, 0.4245, 0.7285], ["Zr", 0.8788, 0.6912, 0.6081], ["O", 0.6819, 0.0702, 0.9637], ["O", 0.8272, 0.1495, 0.899], ["O", 0.3236, 0.5971, 0.8937], ["O", 0.4259, 0.7625, 0.6482], ["O", 0.1556, 0.4588, 0.9024], ["O", 0.2456, 0.255, 0.8995], ["Zr", 0.9708, 0.4218, 0.5702], ["Zr", 0.9633, 0.6522, 0.809], ["O", 0.0251, 0.1935, 0.8487], ["Zr", 0.1548, 0.1346, 0.5463], ["O", 0.5655, 0.1011, 0.8851], ["O", 0.7344, 0.9824, 0.5517], ["O", 0.6499, 0.1301, 0.8058], ["O", 0.2683, 0.7839, 0.501], ["Ti", 0.9072, 0.0554, 0.8615], ["O", 0.8805, 0.8865, 0.4776], ["O", 0.9758, 0.4281, 0.5062], ["Ti", 0.0369, 0.2114, 0.7869], ["Zr", 0.6353, 0.6643, 0.8213], ["O", 0.0992, 0.285, 0.5914], ["O", 0.5579, 0.7221, 0.8831], ["O", 0.6254, 0.6043, 0.7599], ["Zr", 0.6076, 0.8636, 0.5556], ["O", 0.9146, 0.0445, 0.8027], ["O", 0.4748, 0.231, 0.9427], ["O", 0.224, 0.8023, 0.8984], ["O", 0.7214, 0.3265, 0.9465], ["Zr", 0.8884, 0.8016, 0.8957], ["O", 0.7533, 0.5415, 0.9421], ["O", 0.6267, 0.1176, 0.7048], ["O", 0.8831, 0.738, 0.7565], ["O", 0.1162, 0.1046, 0.7575], ["O", 0.4439, 0.9231, 0.8528], ["Ti", 0.1042, 0.8824, 0.6176], ["Ti", 0.6014, 0.6017, 0.9232], ["O", 0.4916, 0.8947, 0.504], ["O", 0.391, 0.849, 0.9785], ["O", 0.6423, 0.8124, 0.7057], ["O", 0.2628, 0.802, 0.8151], ["Ti", 0.4775, 0.1596, 0.6762], ["O", 0.3676, 0.7513, 0.7331], ["O", 0.0164, 0.8397, 0.8092], ["Ti", 0.2144, 0.2638, 0.6409], ["O", 0.3196, 0.5167, 0.7558], ["O", 0.3207, 0.0376, 0.5231], ["O", 0.9165, 0.404, 0.8853], ["O", 0.0052, 0.9375, 0.8867], ["O", 0.9877, 0.4996, 0.7126], ["O", 0.119, 0.6129, 0.4778], ["O", 0.332, 0.3843, 0.9793], ["Ti", 0.6813, 0.6563, 0.7046], ["O", 0.9695, 0.1083, 0.5729], ["O", 0.7177, 0.7465, 0.5922], ["O", 0.4651, 0.9571, 0.5846], ["Ti", 0.8655, 0.4192, 0.7414], ["Zr", 0.343, 0.9873, 0.7969], ["Ti", 0.1394, 0.8721, 0.8522], ["Zr", 0.6154, 0.9781, 0.8347], ["O", 0.0379, 0.005, 0.6446], ["O", 0.992, 0.7173, 0.9448], ["O", 0.3273, 0.5517, 0.6165], ["O", 0.6666, 0.8268, 0.8066], ["O", 0.1143, 0.6319, 0.7679], ["O", 0.67, 0.532, 0.8671], ["O", 0.514, 0.9632, 0.7727], ["O", 0.0266, 0.8888, 0.7221], ["Zr", 0.3757, 0.1352, 0.8916], ["Zr", 0.3235, 0.8612, 0.5514], ["O", 0.7202, 0.3084, 0.7312], ["O", 0.8212, 0.6988, 0.8496], ["O", 0.9097, 0.2498, 0.7523], ["O", 0.782, 0.9904, 0.7392], ["O", 0.6101, 0.0399, 0.4501], ["O", 0.8518, 0.1501, 0.6707], ["Ti", 0.6126, 0.958, 0.7262], ["O", 0.0385, 0.035, 0.4997], ["O", 0.2262, 0.3922, 0.6724], ["O", 0.6973, 0.7479, 0.5092], ["O", 0.8476, 0.8708, 0.97], ["Ti", 0.3113, 0.6675, 0.7749], ["Ti", 0.9581, 0.1872, 0.6273], ["Zr", 0.1696, 0.4654, 0.7291], ["O", 0.7843, 0.9377, 0.8705], ["O", 0.2929, 0.1843, 0.5884], ["Ti", 0.6781, 0.18, 0.9198], ["O", 0.1725, 0.9597, 0.5711], ["O", 0.3764, 0.38, 0.4766], ["O", 0.0418, 0.2249, 0.9543], ["O", 0.4975, 0.7126, 0.5681], ["Ti", 0.3684, 0.8603, 0.688], ["O", 0.4857, 0.308, 0.6963], ["O", 0.5872, 0.6984, 0.9702], ["Ti", 0.7616, 0.4148, 0.8932], ["Zr", 0.3853, 0.7554, 0.868], ["O", 0.1827, 0.5955, 0.978], ["O", 0.8793, 0.3154, 0.6086], ["Ti", 0.9213, 0.9048, 0.7647], ["O", 0.303, 0.0344, 0.9379], ["Ti", 0.4706, 0.6197, 0.6222], ["O", 0.7546, 0.5018, 0.7109], ["O", 0.2267, 0.8999, 0.661], ["O", 0.5145, 0.1746, 0.6207], ["Ti", 0.4384, 0.1167, 0.5729], ["O", 0.0414, 0.6924, 0.867], ["O", 0.115, 0.3465, 0.7743], ["O", 0.8772, 0.4988, 0.791], ["O", 0.2885, 0.9698, 0.7357]]}, "definitions": "The barrier for holes is the channel's valence edge less the insulator's, and that for electrons is the insulator's conduction edge less the channel's. By our own rule, the glass's valence edge passes over one filled level for every 20 anions, which in oxides usually puts it 0.2 to 0.7 eV under the highest, and with nitrogen can put it further. Its conduction edge passes over up to as many empty levels that are spread over fewer than ten atoms.", "run_times": ["r²SCAN and HSE06 on the channel's crystal in our DFT code (8 atoms): 44 s on 16 vCPUs (Intel Xeon).", "melt, quench and vibrations of the glass with PET-MAD, 6 runs (102 atoms): 2,194 to 2,391 s each on 4 vCPUs (AMD EPYC).", "r²SCAN relaxation of the glass in our DFT code, 6 runs (102 atoms): 197 to 499 s each on 16 vCPUs (AMD EPYC, Intel Xeon).", "levels of the glass in our DFT code, once with HSE06 and twice with dielectric-dependent PBE0, 6 runs (102 atoms): 235 to 351 s each on 16 vCPUs (AMD EPYC, Intel Xeon).", "melt and quench of the insulator on the channel with PET-MAD, 10 runs (230 atoms): 621 to 3,960 s each on 16 vCPUs (AMD EPYC, Intel Xeon).", "r²SCAN relaxation of the stack in our DFT code, 10 runs (230 atoms): 264 to 500 s each on 16 vCPUs (AMD EPYC, Intel Xeon)."]}